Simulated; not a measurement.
{"formula": "GaGeSb", "space_group": "P-3m1", "property": "surface energy and work function", "of": {"face": "(1 0 -1 0)", "terminations": ["2 Ga, with GeSb at 1.22 Å beneath it as cut", "GeSb, with GeSb at 1.22 Å beneath it as cut"]}, "method": {"name": "r²SCAN+rVV10 on a slab", "program": "dft", "known_error": "In our r²SCAN tests, work functions were 0.2 eV too low on average and up to 0.7 (37 faces of 16 crystals), and five elements' mean surface energies within 21% of measurement; compounds' are untested."}, "notes": ["The surface stress is rough: in our test on one face of a metal, it went from 0.8 to 1.9 N/m with the mesh and the thickness.", "The cut breaks 6.9 Ga–Sb (2.62 Å) and 2.3 Ge–Ge (2.54 Å) bonds per nm², for the two new faces together.", "The slab's two sides differ, so its energy and stress are their means, and any pair of numbers is in the order of the terminations.", "The slab is bare and stoichiometric. A learned potential (PET-OMat) chose its cut and starting positions, from which r²SCAN+rVV10 relaxed it, with its middle held. A reconstruction may have been missed, and no other thickness was tried.", "The values leave out spin–orbit coupling."], "values": {"mean_surface_energy_J_per_m2": 0.88, "work_function_eV": [3.99, 4.69], "mean_tensile_surface_stress_averaged_over_directions_N_per_m": 0.7, "outer_atoms_move_out_from_slab_middle_A": [{"Ga": -0.33}, {"Ge": -0.74, "Sb": 0.19}]}, "structure": {"cell": {"a": 4.217, "c": 10.378}, "sites": [["Ga", "2c", 0, 0, 0.1177], ["Ge", "2d", "1/3", "2/3", 0.465], ["Sb", "2d", "1/3", "2/3", 0.2107]], "relaxed_in": "r²SCAN+rVV10", "starting_structure": "a calculated one from the Alexandria database", "slab": {"atoms": 48, "thickness_A": 14.6, "surface_cell": {"a": 8.43, "b": 10.38, "gamma": 90.0}}}, "ground_state": {"method": "r²SCAN+rVV10", "program": "dft", "energy_above_hull_meV_per_atom": 83, "magnetic_order": "none"}, "notes_on_the_results": {"notes": ["Relaxing forms new Ga–Ga bonds of 2.47 Å, and doubles the face's cell.", "Another cut of this face gives 0.94 J/m²."]}, "run_times": {"this_property": ["The learned potential PET-OMat, first guess at the structure, which DFT may not use (6 atoms): 11 s on 4 vCPUs (AMD EPYC).", "The learned potential PET-OMat, screening and relaxations of candidate slabs, 3 runs (at most 112 atoms): from 36 s (1 face) to 4.1 min (14 faces) on 16 vCPUs (AMD EPYC), summing to 5.5 min.", "r²SCAN+rVV10 relaxation in a fixed cell, 4 runs (cell with vacuum): from 48 s (24 atoms, 36 k-points, 7 steps) to 5.5 min (48 atoms, 20 k-points, 13 steps) on 16 vCPUs (AMD EPYC), summing to 8.3 min.", "r²SCAN+rVV10 single point, 8 runs: from 20 s (6 atoms, 1,235 k-points) to 3.0 min (48 atoms, 42 k-points, cell with vacuum) on 16 vCPUs (AMD EPYC), summing to 7.2 min.", "Together these used 5.6 vCPU-hours.", "These runs were for 4 cuts of its faces together."]}}